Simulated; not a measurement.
{"formula": "SrV4O9", "space_group": "P4/n", "property": "a calculation that gave no result", "of": {"calculation": "a search for hops corrected by DFT", "settings": {"ion": "Sr", "by": "interstitial", "directions": 1}}, "method": {"name": "a search for hops corrected by DFT, for the crystal as relaxed in r²SCAN+U (U = 1 eV on V)", "program": "UPET 0.3.1, and the DFT code"}, "notes": ["Those differ slightly, which adds to the error of any difference between the runs, and can by itself fail a check.", "The remaining notes are on the crystal's structure and ground state.", "r²SCAN+U can choose the wrong magnetic order, or give one to a crystal that really has none.", "A U can give moments to a compound with one d electron that really has none, as it does the metal SrVO₃, and VO₂, whose ions really pair."], "caution": "The crystal's structure or ground state is in some doubt; see the notes after the results.", "structure": {"origin_choice": 2, "cell": {"a": 8.352, "c": 5.331}, "sites": [["Sr", "2c", 0.25, 0.25, 0.3546], ["V", "8g", 0.0373, 0.6589, 0.1205], ["O", "2a", 0.25, 0.75, 0], ["O", "8g", 0.0065, 0.6739, 0.4171], ["O", "8g", 0.0421, 0.1426, 0.0314]], "relaxed_in": "r²SCAN+U (U = 1 eV on V)", "starting_structure": "a measured one from the Crystallography Open Database"}, "ground_state": {"method": "r²SCAN+U", "program": "dft", "energy_above_hull_meV_per_atom": 17, "magnetic_order": "antiferromagnetic", "kind_of_order_is_decided_in_this_method": false}, "notes_on_the_results": {"notes": ["No barrier is given for interstitial Sr, since DFT didn't settle the saddle in 10 steps from the learned potential's structure. The search ran in the learned potential PET-OMat, in a supercell of 56 atoms that repeats every 9.9 Å, with the crystal's lattice held. The interstitial is made by adding Sr²⁺, against a uniform background charge. As the potential relaxes it in this supercell, without DFT, the interstitial is at (0.25, 0.75, 0.50), with 4 O at 2.33 Å, 2 more O at 2.96 Å and 4 V at 3.23 Å. Energies are counted from the interstitial's lowest form, and the potential's values, in the same supercell, are in brackets. Those values, all of the potential's other figures below and the lengths of the hops come from structures that the potential relaxed and DFT didn't. The hop calculated in r²SCAN+U is one of 5.89 Å along ⟨110⟩, with its saddle at 1.84 eV (1.26). DFT's steps broke off before they had settled the saddle at 1.84 eV, so that energy is only the last step's, and is no result. The potential's own energies, on structures that it relaxed and DFT didn't, give 1.26 eV in this supercell. Taken as they stand, DFT's give a path in the ab plane at 1.84 eV. That figure comes from a run that broke down, so it is no result. In the supercell the potential has 1.26 eV for the saddle that limits its own easiest path, and on the same structures, with no atom moved, a second potential, MACE-MPA-0, has 1.43 eV.", "The remaining notes are on the crystal's structure and ground state.", "The magnetic order is undecided, since the lowest states are too close to rank with confidence."]}, "run_times": {"this_calculation": ["The learned potential PET-OMat, relaxations and nudged elastic bands for an interstitial's hops, then single points of the smaller cell in MACE-MPA-0 (57 atoms, at least 3 paths, minima and saddles relaxed again with 225 atoms): 19 min on 16 vCPUs (AMD EPYC).", "The learned potential PET-OMat, finite-difference Hessian to precondition DFT's steps, 2 runs (57 atoms): 24 to 25 s each on 4 vCPUs (Intel Xeon).", "r²SCAN+U single point, 12 runs (57 atoms, 1 k-point, spin-polarised, charged cell): 31 to 59 s each on 4 vCPUs (AMD EPYC), summing to 8.4 min.", "r²SCAN+U single point, 2 runs (57 atoms, 1 k-point, spin-polarised, charged cell): 2.4 to 2.9 min each on 4 vCPUs (AMD EPYC).", "Together these used 6.1 vCPU-hours."]}}